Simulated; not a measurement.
{"formula": "InP", "space_group": "F-43m", "property": "point defect", "of": {"defect": "interstitial Mn"}, "method": {"name": "HSE06 supercell at one k-point, with the atoms relaxed from where r²SCAN+rVV10 left them after a search in PBEsol, and corrected for its size, with r²SCAN+rVV10's changes of energy in a larger supercell of 128 atoms", "program": "VASP 6.6.1, with our DFT code for the band gap and the permittivities, and pydefect 0.10.1 for the correction", "known_error": "Twelve levels of V to Ni in five semiconductors, none an oxide or halide, lay 0.2 eV too near the valence band on average and up to 0.75; those tests had no larger supercell and no relaxation in the hybrid. This method failed a later check on impurities of many sorts, though it would have passed without the cases in Ge. It missed 11 of 52 measured levels, and we allowed at most a fifth. With each missed one put at a band edge, it was off by 17% of the gap on average, and a guess of mid-gap by 24%. That leaves out 54 more, which it hadn't settled or hadn't been run for. Of the 33 in hosts other than Ge it missed 2, and was off by 9%, against that guess's 24%."}, "notes": ["Charges from +5 to −3 were calculated, in a supercell of 54 atoms whose images lie 12.5 Å apart. There, at one mean-value k-point, away from Γ, VASP relaxed 52 defect structures with PBEsol, and then, with r²SCAN+rVV10, the best at each charge that the defect held. A relaxation stops, often at its first step in the second functional, once it is predicted to gain under 4 meV more in the first or 8 meV in the second, and that gain is counted. One that runs out of steps may have up to 50 meV left. The size correction (after Kumagai and Oba) uses a static permittivity of 12.5.", "Where Mn has a partly filled d or f shell, its levels are less sure, since its starting structures and spins come from semilocal functionals, and a hybrid too can misplace such a shell.", "Only its likeliest places were calculated, so a lower one may have been missed. Only the nearest neighbours are listed, so longer bonds may be left out."], "caution": "Some of these results are doubtful; see the notes after them.", "structure": {"cell": {"a": 5.886}, "sites": [["In", "4a", 0, 0, 0], ["P", "4c", 0.25, 0.25, 0.25]], "relaxed_in": "r²SCAN+rVV10", "starting_structure": "a measured one from the Crystallography Open Database"}, "values": {"host_band_gap_eV": 1.42, "stable_charges": null, "transition_levels": [{"charges": "+2/+1", "above_valence_band_eV": null, "below_conduction_band_eV": null}, {"charges": "+1/0", "above_valence_band_eV": null, "below_conduction_band_eV": null}]}, "ground_state": {"method": "r²SCAN+rVV10", "program": "our DFT code", "energy_above_hull_meV_per_atom": 0, "magnetic_order": "none"}, "notes_on_the_results": {"notes": ["VASP then relaxed the perfect cell and twelve of the defect's structures in HSE06, on the same lattice but without dispersion forces. The perfect cell's atoms hardly moved. The valence-band top is the perfect cell's highest level, moved by r²SCAN's step from its k-point to the true top, and the gap of 1.4 eV is HSE06's by our DFT code.", "With r²SCAN+rVV10, VASP also relaxed the states that are stable or nearly so in a larger supercell, of 128 atoms whose images lie 16.6 Å apart, and corrected them likewise. That changed their energies by −0.04 eV at +2 and +0.05 eV at +1. HSE06 wasn't run in that cell, and its energies at those charges are given the same changes.", "As the Fermi level rises through the gap, the defect's charge seems to go from +2 to +1, then 0. (+2/+1) isn't settled: at a charge of +1, a further electron may well be held like the one before it, but this method can't show by how much. (+1/0) isn't settled: at a charge of +1, a further electron may well be held like the one before it, but this method can't show by how much. It isn't known whether the defect can turn negative.", "Counting from the valence-band top, the study from r²SCAN+rVV10's energies, in the same gap, has (+2/+1) at 1.36 eV; (+1/0) not settled.", "At a charge of +2, with five unpaired electrons and 95% of the atoms' spin on one Mn, it has 4 P at 2.52 Å.", "In HSE06 some of the charge is in a band at a charge of +4 and +3, so those are left out.", "The defect's own relaxation in HSE06 gained 0.25 eV at +5, 0.01 eV at +2, 0.02 eV at +1, 0.02 eV at 0, 0.04 eV at −1, 0.05 eV at −2 and 0.08 eV at −3.", "These further numbers aren't settled. By HSE06's own states, at +5, +4, +3, +2, +1, 0, −1, −2 and −3, (+2/+1) lies 0.21 eV inside the conduction band, and (+1/0) lies 0.72 eV inside the conduction band.", "This defect has settled charges or levels only in r²SCAN+rVV10, so no other functional confirms them.", "Across a series of dopants between the atoms in this crystal, r²SCAN+rVV10, HSE06 and DD-RSH-CAM agree on the trend of the levels that all three give as values. Among 13 dopants, 31 pairs of those levels have the same charges and lie at least 5% of the gap apart in some functional, and all three put 31 of these pairs in the same order. That leaves out any level that one of them doesn't settle, on which they may agree less. On whether a dopant can turn positive, negative, both or neither anywhere in the gap, they agree for 12 of the 13 whose stable charges all three give.", "The remaining notes are on the crystal's structure and ground state.", "At its size, the gap in r²SCAN+rVV10 is typically 20 to 40% too narrow, by our tests, and can be under half the real one."]}, "run_times": {"this_property": ["Our DFT code, r²SCAN single point, 2 runs (2 atoms): 2 s (6×6×6 k-mesh) and 3 s (9×9×9 k-mesh) on 4 vCPUs (Intel Xeon).", "Our DFT code, r²SCAN single point with band energies, 3 runs (2 atoms): from 4 s (7×7×7 k-mesh, bands at 4 k-points) to 7 s (6×6×6 k-mesh, bands at 45 k-points) on 4 vCPUs, summing to 17 s.", "Our DFT code, HSE06 single point with band energies (2 atoms, 7×7×7 k-mesh, bands at 2 k-points): 11 s on 16 vCPUs (AMD EPYC).", "Our DFT code, r²SCAN DFPT Γ-point phonons, permittivity and Born charges with their ground state (2 atoms, 432 k-points, 2,000-point k-mesh for the density and further k-points of its own for the field's response): 14 s on 4 vCPUs (AMD EPYC).", "pydefect, finite-size charge corrections, 75 runs: 1 to 4 s each on 4 vCPUs, summing to 2.7 min.", "Its runs, timed or not, include those on the perfect crystal, and the semilocal search for the defect's structures."]}}